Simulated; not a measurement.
{"formula": "Li2NpSnCl8", "space_group": "P-1", "property": "relaxed structure and formation energy", "method": {"name": "r²SCAN+U (U = 1 eV on Np)", "program": "dft", "known_error": "On 18 oxides and halides of Np and Pu in our tests, each left out of the fit of its elements' energies, it missed measured formation enthalpies by 0.04 eV per atom on average, but, partly against estimated enthalpies, it put some halides 0.05 to 0.27 too low."}, "notes": ["A learned potential took the relaxation's first steps, and DFT finished it. No distortion of lower symmetry was looked for, except any that an order of spins or orbitals brings, so the crystal may be unstable against one.", "The values with spin–orbit coupling rest on a further run, with no atom moved and the spins started along c. All the others leave it out.", "The hull is built from a list of measured and predicted phases of these elements, in the same method. Most of those were relaxed by a learned potential and then loosely by DFT, which in a few left the potential's cell as it was.", "The energies of the metals with a U, and of O₂, F₂ and Cl₂, each have a shift that is fitted to measured formation enthalpies.", "In our tests on halides, partly against estimated enthalpies, the method favoured trivalent Np too much, by up to 0.25 eV per atom, which bears on the energy above the hull.", "A label such as Cl1 counts that element's sites, in the structure's order.", "The formation energy is relative to bcc Li, Np's fitted energy, grey Sn and Cl₂'s fitted energy.", "Our list of phases has no other structure of this formula, so none was compared.", "The moments on neptunium are the spins alone, without the orbital moment, which opposes the spin and is usually as large or larger. The real moments on neptunium, and their order, may be quite different, or they may vanish.", "Neptunium has no stable isotope, so this crystal is radioactive.", "The formation energy isn't corrected for spin–orbit coupling.", "In our tests on NpO₂ and PuO₂, the gap in r²SCAN+U was 0.9 to 1.4 eV too narrow (against the measured gaps in McCleskey et al., J. Appl. Phys. 113, 013515, 2013).", "r²SCAN+U can choose the wrong magnetic order, or give one to a crystal that really has none."], "caution": "Some of these results are doubtful; see the notes after them.", "structure": {"cell": {"a": 6.459, "b": 6.634, "c": 8.456, "alpha": 72.45, "beta": 89.97, "gamma": 78.84}, "sites": [["Li", "2i", 0.4559, 0.3595, 0.6751], ["Np", "1a", 0, 0, 0], ["Sn", "1b", 0, 0, 0.5], ["Cl", "2i", 0.1144, 0.2259, 0.1771], ["Cl", "2i", 0.1135, 0.2437, 0.7117], ["Cl", "2i", 0.3712, 0.7517, 0.0557], ["Cl", "2i", 0.3981, 0.7353, 0.5527]], "relaxed_in": "r²SCAN+U (U = 1 eV on Np)", "before_relaxation": {"source": "a calculated one from the Alexandria database", "space_group": "P-1", "cell": {"a": 6.601, "b": 6.881, "c": 8.517, "alpha": 72.91, "beta": 89.8, "gamma": 78.64}, "sites": [["Li", "2i", 0.4582, 0.3588, 0.675], ["Np", "1a", 0, 0, 0], ["Sn", "1b", 0, 0, 0.5], ["Cl", "2i", 0.1184, 0.2117, 0.1791], ["Cl", "2i", 0.1318, 0.2209, 0.7179], ["Cl", "2i", 0.3554, 0.746, 0.0625], ["Cl", "2i", 0.3822, 0.7252, 0.5519]]}}, "values": {"formation_energy_eV_per_atom": -1.807, "energy_above_hull_meV_per_atom": 85, "band_gap_eV": 1.35, "gap_is_direct": false, "least_direct_gap_eV": 1.36, "density_g_per_cm3": 3.21, "volume_Å3_per_atom": 28.19, "magnetic_order": "ferromagnetic", "kind_of_order_is_decided_in_this_method": false, "net_moment_μB_per_formula_unit": 3.0, "band_gap_with_spin_orbit_eV": 1.37, "dimensions_of_bonding": 3, "is_polar": false, "nearest_neighbours_Å": {"Li–Cl": 2.34, "Np–Cl": 2.59, "Sn–Cl": 2.77}, "neighbours": {"Li": "4 Cl at 2.34 to 2.47 Å [LiCl₄ tetrahedron, angles 97 to 124°]", "Np": "6 Cl (2 at 2.59, 2 at 2.61 and 2 at 2.68 Å) [NpCl₆ octahedron, angles 85 to 95°]", "Sn": "6 Cl (2 at 2.77, 2 at 2.86 and 2 at 2.93 Å) [SnCl₆ octahedron, angles 76 to 104°]", "Cl1": "1 Np at 2.61 Å and 1 Sn at 2.86 Å", "Cl2": "1 Li at 2.47 Å, 1 Np at 2.68 Å and 1 Sn at 2.93 Å", "Cl3": "1 Li at 2.38 Å and 1 Np at 2.59 Å", "Cl4": "2 Li at 2.34 and 2.35 Å (83° apart) and 1 Sn at 2.77 Å"}, "shortest_distances_of_other_pairs_Å": {"Li–Li": 3.11}, "lowest_mixture_of_other_formulas": [{"formula": "Li2SnCl6", "space_group": "P-31m", "share_of_atoms": 0.375, "formation_energy_eV_per_atom": -1.567, "structure_is_from": "our own calculations"}, {"formula": "NpCl3", "space_group": "P6_3/m", "share_of_atoms": 0.333, "formation_energy_eV_per_atom": -2.461, "structure_is_from": "the Materials Project"}, {"formula": "LiCl", "space_group": "Fm-3m", "share_of_atoms": 0.167, "formation_energy_eV_per_atom": -2.059, "structure_is_from": "the Materials Project"}, {"formula": "SnCl2", "space_group": "Pnma", "share_of_atoms": 0.125, "formation_energy_eV_per_atom": -1.127, "structure_is_from": "the Materials Project"}], "energy_above_that_mixture_meV_per_atom": 85}, "notes_on_the_results": {"notes": ["The lowest orders that were compared lie within 1 meV per magnetic atom of each other, so in this method the crystal would order only below about 10 K, if at all, unless other pairs of spins couple more strongly.", "Through its 4 Cl, Li shares an edge with 1 Li, and corners with 2 Np and 3 Sn. Through its 6 Cl, Np shares edges with 2 Sn, and corners with 4 Li. Through its 6 Cl, Sn shares edges with 2 Np, and corners with 6 Li.", "The magnetic order is undecided, since the lowest states are too close to rank with confidence.", "The gap depends on the order: in r²SCAN+U and on the same k-points, another state, with opposed spins and no net moment, has a gap that is 0.06 eV wider.", "Occupations of the f shells' natural orbitals, out of 1 for each spin, with U = 1 eV on Np: Np, majority 1.00 × 3, 0.17, 0.16, 0.13, 0.00 and minority 0.11, 0.10, 0.08, 0.03 × 2, 0.02, 0.00. These 5f orbitals are found without spin–orbit coupling, which would mix them, so the real states are combinations of them.", "The electrons with a U may settle in several states, and this is the lowest that a search found in this cell.", "The band gap is indirect, from the zone-boundary point k = (0.5, 0, −0.5) to the zone-boundary point k = (0.5, 0.5, 0). Both edges of the gap belong to the majority spin. The least direct gap within one spin lies at the zone-boundary point k = (0.5, 0, −0.5). Here k is in the reciprocal axes of the conventional cell."]}, "run_times": {"relaxation_and_ground_state": ["The learned potential PET-OMat, first guess at the structure, which DFT may not use (12 atoms): 9 s on 4 vCPUs (Intel Xeon).", "r²SCAN+U single point, 15 runs (spin-polarised): from 24 s (12 atoms, 36 k-points) to 81 s (12 atoms, 120 k-points) on 16 vCPUs (Intel Xeon), summing to 12 min.", "r²SCAN+U single point, 5 runs (12 atoms, light settings): from 27 s (18 k-points, spin-polarised) to 75 s (36 k-points, spin-polarised) on 4 vCPUs, summing to 4.5 min.", "r²SCAN+U search for the lowest filling of the orbitals, 2 runs (12 atoms, 12 k-points, spin-polarised, light settings): 36 to 55 s each on 4 vCPUs (Intel Xeon).", "r²SCAN+U relaxation (12 atoms, 36 k-points, spin-polarised, 9 steps): 72 s on 16 vCPUs (AMD EPYC).", "r²SCAN+U single point with band energies, 4 runs (12 atoms, spin-polarised): from 15 s (18 k-points, bands at 18 k-points) to 1.7 min (120 k-points, bands at 141 k-points) on 16 vCPUs (Intel Xeon), summing to 3.8 min.", "r²SCAN+U+SOC single point with band energies (12 atoms, 18 k-points, bands at 18 k-points): 1.7 min on 16 vCPUs (Intel Xeon).", "Together these used 5.4 vCPU-hours."]}}